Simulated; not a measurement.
{"film": "amorphous In–Ga oxide (In:Ga = 1:1)", "defect": "an oxygen vacancy", "method": "Plane-wave PAW DFT in VASP 6.6.1, with the potentials In_d, Ga_d_GW, Zn, O and H, at 450 eV, in a periodic amorphous cell of about 72 metal atoms, made self-consistent at the one k-point (¼, ¼, ¼). Each run begins with a rough one in PBEsol, which in a charged cell gives a BRMIX warning, as it starts from neutral atoms. Every run is a single point at a structure that r²SCAN relaxed in our DFT code, in a cell that a learned potential had quenched. A defect's structure is a minimum from a search about one site. It needn't be the lowest there, nor its charge the stable one. The cell has one defect for about 100 O, and a uniform background cancels any charge. Its O are matched to the perfect film's by the least movement, which also names any vacant site, and a distance from the defect is from the nearest of that site and its H. r²SCAN and LAK are meta-GGAs, and HSE06 is a screened hybrid. A hyperfine coupling, as ESR or ENDOR sees it, is between the cell's one unpaired electron and a nucleus, with the atoms at rest, scalar relativity and no spin–orbit coupling. It has an isotropic (Fermi contact) part and a dipolar one, and its principal values include both. The core's polarisation is included for O, and left out for the metals. The nuclear g-factors are 5.586 for ¹H, −0.758 for ¹⁷O, 1.231 for ¹¹⁵In, 1.344 for ⁶⁹Ga and 0.350 for ⁶⁷Zn, from PySCF's table. An atom's spin is that within its own sphere, so the atoms' spins add up to less than one, and H's small sphere holds only about 37% of a neutral H atom's. The spread is the share of the atoms over which the spin lies, by the participation ratio of their spins' sizes. The pattern's standard deviation is that in field of all the ESR lines together, resolved splittings included, from the couplings of all the cell's In, Ga and H, taken as those isotopes, over all directions, at a g of 2 and in a much greater field. It isn't one line's width, and where one nucleus gives most of it, ESR may see separate lines. In, Ga and Zn count as bonded to O within 2.65, 2.35 and 2.5 Å, and to H within 2.45, 2.2 and 2.25, and H to O within 1.3.", "film's_making": "The film is modelled by 8 cubic, periodic and stoichiometric cells of 180 atoms, with no surface and no hydrogen of their own. A learned potential cooled each from a melt, at 10 K/ps from 1,900 to 700 K, at no pressure. r²SCAN relaxed the cells to zero pressure, though a cube keeps a shear stress of about 1 GPa, and aged them: it put a vacancy (neutral, and +2) or a proton at each O, or a hydride beside each metal atom, relaxed, undid that and relaxed again, and kept any form that was over 0.04 eV lower with no O–O or metal–metal bond. A wider search can still find lower ones. A sputtered or ALD film isn't made so, and its structure may differ.", "known_errors": "Such a form is almost never the stable one, and many sites have none. Of about 2,100, 99% lay over the mean of the two neighbouring charges in HSE06, and a neutral H atom by 1.7 to 3.2 eV. In eight small radicals in r²SCAN, each element's largest principal values were on average within 3% of those of PySCF with all electrons. In another, whose spin lies in a p orbital of O, r²SCAN's isotropic part there was 50% too large, and HSE06's 4%. At a Zn with spin in its d shell, the core's term that is left out can exceed the isotropic coupling. In six defects' cells in r²SCAN, four k-points moved the largest isotropic coupling by at most 3%, though in three the gap closed, so a larger cell, which wasn't tried, might not hold the electron so. LAK's and HSE06's values are at r²SCAN's structure, and would differ at their own. No second code has repeated a film.", "lab_check": "Against the largest principal values at ten nuclei, of interstitial Zn in ZnSe, H in CaF₂, muonium in MgO and the radicals ZnH, GaO and InO, HSE06's median miss was 5%, with eight within 30%, which passes our bars of 15% and three quarters. r²SCAN's was 5%, and LAK's 6%. But the only Ga and In among them, in GaO and InO, were 46 and 68% too small in HSE06, 30 and 44% in r²SCAN, and 10 and 12% in LAK. We found no measured coupling of a vacancy, or in a film.", "series": "Hyperfine couplings: oxygen vacancies in amorphous In–Ga oxide (In:Ga = 1:1)", "cell": {"name": "cell 3, site 133", "atoms_with_no_defect": "In36 Ga36 O108", "side_Å": 13.2, "film's_density_g/cm³": 6.02}, "charge": "+1", "metals_about_the_vacant_site_in_the_perfect_film": "In2Ga", "atoms_within_4_Å_of_the_defect_or_described_below,_by_their_numbers_in_this_cell,_xyz_in_Å": "the vacant site: 0.00 0.00 0.00; In 12: 0.85 -1.03 -1.42; In 26: 1.22 1.10 1.14; Ga 41: -2.03 -1.01 0.20; O 159: -1.03 -2.02 -0.97; O 77: 1.30 -0.94 1.96; O 140: -2.42 0.67 -0.62; O 78: -1.66 -0.95 1.98; O 174: 0.71 2.92 -0.04; O 143: -0.74 0.09 -3.10; O 135: 2.57 -1.88 -0.37; O 92: 3.10 1.04 0.17; O 95: 0.19 1.80 2.79; O 151: 2.18 0.22 -2.68; Ga 61: -2.41 0.70 -2.52; Ga 52: 2.84 -1.78 1.42; In 24: -0.09 -2.20 2.96; Ga 43: 3.46 1.10 -1.63; Ga 69: -1.93 -3.33 -1.97; In 7: -1.00 -1.35 -4.68", "electrons": "one more than O²⁻, OH⁻, H⁻ and H₂ need", "spin's_spread": {"r²SCAN": 0.048, "LAK": 0.046, "HSE06": 0.039}, "atom_with_the_most_spin_in_its_sphere": {"r²SCAN": "In 12", "LAK": "In 12", "HSE06": "In 12"}, "nuclei,_which_are_any_H_and_the_atoms_with_the_most_spin_or_contact_density": [{"nucleus": "¹¹⁵In of atom 12", "neighbours": "O at 2.12, 2.17, 2.18, 2.22 and 2.58 Å; nearest metal Ga at 3.30 Å", "from_the_defect_Å": 1.95, "in_the_perfect_film": "O at 2.02, 2.09, 2.16, 2.19, 2.21 and 2.61 Å; nearest metal Ga at 3.05 Å", "moved_from_there_Å": 0.11, "spin_in_s,_p_and_d": {"r²SCAN": "0.114 0.059 0.007", "LAK": "0.121 0.065 0.005", "HSE06": "0.132 0.060 0.008"}, "isotropic_coupling_MHz": {"r²SCAN": 3525, "LAK": 3440, "HSE06": 3736}, "principal_values_MHz": {"r²SCAN": [3459, 3463, 3654], "LAK": [3368, 3372, 3581], "HSE06": [3665, 3668, 3874]}}, {"nucleus": "¹¹⁵In of atom 26", "neighbours": "O at 2.06, 2.11, 2.20, 2.23 and 2.43 Å; nearest metal Ga at 3.08 Å", "from_the_defect_Å": 2.0, "in_the_perfect_film": "O at 2.03, 2.09, 2.12, 2.26, 2.41 and 2.47 Å; nearest metal Ga at 3.03 Å", "moved_from_there_Å": 0.06, "spin_in_s,_p_and_d": {"r²SCAN": "0.032 0.031 0.008", "LAK": "0.032 0.033 0.008", "HSE06": "0.036 0.031 0.008"}, "isotropic_coupling_MHz": {"r²SCAN": 966, "LAK": 884, "HSE06": 985}, "principal_values_MHz": {"r²SCAN": [928, 929, 1040], "LAK": [843, 844, 965], "HSE06": [945, 946, 1064]}}, {"nucleus": "¹⁷O of atom 151", "neighbours_(and_how_many_O_each_metal_has)": "Ga at 1.88 Å (4 O), In at 2.22 Å (5 O), In at 2.23 Å (6 O), In at 2.37 Å (6 O)", "from_the_defect_Å": 3.46, "in_the_perfect_film": "Ga at 1.88 Å (4 O), In at 2.21 Å (6 O), In at 2.22 Å (6 O), In at 2.36 Å (6 O)", "moved_from_there_Å": 0.05, "spin_in_s,_p_and_d": {"r²SCAN": "0.005 0.041 0.000", "LAK": "0.005 0.043 0.000", "HSE06": "0.005 0.040 0.000"}, "isotropic_coupling_MHz": {"r²SCAN": -45.3, "LAK": -45.3, "HSE06": -46.7}, "principal_values_MHz": {"r²SCAN": [-37.3, -37.5, -61.2], "LAK": [-37.3, -37.7, -60.9], "HSE06": [-38.5, -38.6, -63.0]}}, {"nucleus": "¹⁷O of atom 77", "neighbours_(and_how_many_O_each_metal_has)": "Ga at 1.84 Å (4 O), In at 2.12 Å (5 O), In at 2.20 Å (5 O)", "from_the_defect_Å": 2.53, "in_the_perfect_film": "Ga at 1.83 Å (4 O), In at 2.16 Å (5 O), In at 2.41 Å (6 O), In at 2.58 Å (6 O)", "moved_from_there_Å": 0.53, "spin_in_s,_p_and_d": {"r²SCAN": "0.006 0.040 0.000", "LAK": "0.006 0.043 0.000", "HSE06": "0.006 0.037 0.000"}, "isotropic_coupling_MHz": {"r²SCAN": -49.2, "LAK": -50.8, "HSE06": -50.5}, "principal_values_MHz": {"r²SCAN": [-41.1, -41.4, -65.2], "LAK": [-42.5, -42.9, -66.9], "HSE06": [-42.4, -42.8, -66.2]}}, {"nucleus": "⁶⁹Ga of atom 69", "neighbours": "O at 1.84, 1.86, 1.88 and 1.91 Å; nearest metal Ga at 3.17 Å", "from_the_defect_Å": 4.32, "in_the_perfect_film": "O at 1.81, 1.83, 1.87 and 1.93 Å; nearest metal Ga at 3.16 Å", "moved_from_there_Å": 0.06, "spin_in_s,_p_and_d": {"r²SCAN": "0.006 0.005 0.001", "LAK": "0.005 0.005 0.001", "HSE06": "0.005 0.005 0.001"}, "isotropic_coupling_MHz": {"r²SCAN": 109, "LAK": 101, "HSE06": 102}, "principal_values_MHz": {"r²SCAN": [106, 106, 116], "LAK": [97, 97, 109], "HSE06": [98, 98, 109]}}, {"nucleus": "¹¹⁵In of atom 7", "neighbours": "O at 2.15, 2.16, 2.19, 2.22 and 2.25 Å; nearest metal Ga at 3.20 Å", "from_the_defect_Å": 4.97, "in_the_perfect_film": "O at 2.13, 2.16, 2.16, 2.22 and 2.34 Å; nearest metal Ga at 3.20 Å", "moved_from_there_Å": 0.1, "spin_in_s,_p_and_d": {"r²SCAN": "0.003 0.001 0.000", "LAK": "0.003 0.001 0.000", "HSE06": "0.003 0.001 0.000"}, "isotropic_coupling_MHz": {"r²SCAN": 96.0, "LAK": 76.7, "HSE06": 78.1}, "principal_values_MHz": {"r²SCAN": [94.8, 95.0, 98.2], "LAK": [75.4, 75.6, 79.2], "HSE06": [77.0, 77.1, 80.3]}}], "ESR_pattern's_standard_deviation_mT": {"whole": {"r²SCAN": 375.8, "LAK": 365.1, "HSE06": 397.0}, "without_the_nucleus_that_adds_most": {"r²SCAN": 101.6, "LAK": 92.5, "HSE06": 102.9}}, "run_times": ["r²SCAN single point with spin, and hyperfine couplings, in VASP (179 atoms): 1,730 s on 16 vCPUs (AMD EPYC).", "LAK single point with spin, and hyperfine couplings, in VASP (179 atoms): 2,470 s on 16 vCPUs (Intel Xeon).", "HSE06 single point with spin, and hyperfine couplings, in VASP (179 atoms): 5,674 s on 32 vCPUs (AMD EPYC)."]}